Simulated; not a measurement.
{"formula": "Mo3CrGa2C2", "space_group": "P3m1", "property": "orbital make-up of the electronic states", "method": {"name": "r²SCAN, with Löwdin's projections of the states", "program": "our DFT code", "known_error": "In our tests on 61 crystals, our DFT code and VASP agreed within 0.05 eV on a centre and 1 point on a share nine times in ten, but another choice of orbitals often changes a share by 10 to 60% of itself, and typically moves a centre by 0.1 eV, or by 0.3 for an early metal's d and 0.7 for a metal's p."}, "notes": ["Our DFT code projects the states on free atoms' orbitals, made orthogonal by Löwdin's method, and our own script averages over energy, so counts and shares are approximate.", "A shell's centre is the mean energy of the middle 80% of its filled states, over all its element's atoms, and its marks are the means around their 10% and 90% points. Its count includes its share of the bonds, so a formally empty shell has one too.", "Energies are from the Fermi level, and states are counted down to −17 eV. A shell may have gaps between its marks, so its centre is a mean and needn't be a level. Weight in a distant band can pull a mark far out, and the centre too.", "Densities of states are of both spins, and are converged to about 5%, except beside narrow peaks and in dips. Those at the Fermi level are averaged over about 0.1 eV, so beside a steep edge they take in its tail.", "The rest of the states lies in shells that aren't named, such as most elements' outer s, or in no orbital, as between the atoms. Most metals' empty p shells aren't projected on, so their neighbours' counts and shares take in part of that weight.", "The remaining notes are on the crystal's structure and ground state.", "r²SCAN puts the magnetic metals Cr, Fe and Co too low in energy beside many of their compounds, so one that has been made can seem unstable, most of all where that element is among its competing phases.", "r²SCAN can give a metal moments that are too large, or that the real one lacks, and can choose the wrong order."], "caution": "The crystal's structure or ground state is in some doubt; see the notes after the results.", "structure": {"cell": {"a": 3.029, "c": 13.014}, "sites": [["Mo", "1a", 0, 0, 0], ["Mo", "1a", 0, 0, 0.3229], ["Mo", "1b", "1/3", "2/3", 0.505], ["Cr", "1b", "1/3", "2/3", 0.83], ["Ga", "1a", 0, 0, 0.6688], ["Ga", "1b", "1/3", "2/3", 0.1615], ["C", "1c", "2/3", "1/3", 0.4145], ["C", "1c", "2/3", "1/3", 0.906]], "relaxed_in": "r²SCAN", "starting_structure": "a calculated one from the Open Quantum Materials Database"}, "values": {"filled_shells": {"Mo 4d": {"electrons_per_atom": 5.2, "centre_eV": -3.44, "lower_mark_eV": -7.9, "upper_mark_eV": -0.5}, "Cr 3d": {"electrons_per_atom": 5.0, "centre_eV": -2.41, "lower_mark_eV": -6.0, "upper_mark_eV": -0.4}, "Ga 4s": {"electrons_per_atom": 1.1, "centre_eV": -6.74, "lower_mark_eV": -9.4, "upper_mark_eV": -3.5}, "Ga 4p": {"electrons_per_atom": 2.1, "centre_eV": -3.56, "lower_mark_eV": -8.0, "upper_mark_eV": -1.3}, "C 2p": {"electrons_per_atom": 3.1, "centre_eV": -5.34, "lower_mark_eV": -6.8, "upper_mark_eV": -3.2}}, "states_at_the_fermi_level_per_eV_per_atom": 0.4, "mean_states_per_eV_per_atom_in_ranges_from_the_fermi_level": {"−1.5 to 0 eV": 0.52, "−0.3 to 0 eV": 0.48, "0 to 0.3 eV": 0.38, "0 to 1.5 eV": 0.63}, "shares_at_the_fermi_level_percent": {"Mo 4d": 64, "Cr 3d": 19, "Ga 4p": 9, "C 2p": 4, "Ga 4s": 2, "the rest": 2}, "states_at_the_fermi_level_per_eV_per_atom_of_its_element": {"Mo 4d": 0.68, "Cr 3d": 0.62, "Ga 4s": 0.024, "Ga 4p": 0.14, "C 2p": 0.068}}, "ground_state": {"method": "r²SCAN", "program": "our DFT code", "energy_above_hull_meV_per_atom": 23, "magnetic_order": "ferromagnetic", "kind_of_order_is_decided_in_this_method": false}, "notes_on_the_results": {"notes": ["Within 1.5 eV of the Fermi level the density of states, per eV and atom and averaged over about 0.1 eV, is highest (0.86) at −0.45 eV. It stays above half of that from −0.93 to −0.12 eV. Within 1.5 eV of the Fermi level it is lowest (0.36) at −1.45 eV.", "The remaining notes are on the crystal's structure and ground state.", "The magnetic order is undecided, since the lowest states are too close to rank with confidence."]}, "run_times": {"this_property": ["Our DFT code, r²SCAN single point with density of states (8 atoms, 507 k-points, 3,125-point k-mesh for the density of states, spin-polarised): 43 s on 16 vCPUs (AMD EPYC)."]}}